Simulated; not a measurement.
{"formula": "Pt2O3F2", "space_group": "P-1", "property": "Bader charges", "method": {"name": "r²SCAN, with Bader's analysis of the density", "program": "our DFT code", "known_error": "In our tests on over 100 crystals, our DFT code's and VASP's mean charges of an element differed by 0.01 e in the median, and by about 0.3 e at most, in perchlorates, where our DFT code's match a calculation with all the electrons."}, "notes": ["Sites are numbered by element in the order of the structure's list, and are given only where an element's atoms differ by 0.05 e or more.", "A Bader charge is not an oxidation state: in a salt it's usually smaller, and in an alloy it also counts how the atoms share the space.", "Our own script averages the atoms' charges, and gives any maximum of the density on a bond between two like atoms of a non-metal or metalloid to those atoms.", "Electrons between the atoms, as in an electride, count as an atom's unless the density has a maximum there.", "The values leave out spin–orbit coupling.", "The remaining notes are on the crystal's structure and ground state.", "Without a U, r²SCAN can turn an insulating oxide or halide with moments into a metal.", "r²SCAN can give a metal moments that are too large, or that the real one lacks, and can choose the wrong order."], "caution": "The crystal's structure or ground state is in some doubt; see the notes after the results.", "structure": {"cell": {"a": 4.627, "b": 5.489, "c": 6.726, "alpha": 79.12, "beta": 70.67, "gamma": 89.03}, "sites": [["Pt", "2i", 0.091, 0.2189, 0.3027], ["Pt", "2i", 0.3935, 0.3028, 0.7019], ["O", "2i", 0.0004, 0.5542, 0.1948], ["O", "2i", 0.1938, 0.8607, 0.3996], ["O", "2i", 0.4084, 0.3565, 0.3987], ["F", "2i", 0.189, 0.9527, 0.8068], ["F", "2i", 0.4188, 0.2537, 0.0019]], "relaxed_in": "r²SCAN", "starting_structure": "a calculated one from the Open Quantum Materials Database"}, "values": {"mean_charges_e": {"Pt": 1.76, "O": -0.79, "F": -0.57}, "charges_of_unlike_sites_e": {"O1": -0.75, "O2": -0.85, "O3": -0.78}, "mean_basin_volumes_Å3": {"Pt": 12.5, "O": 10.5, "F": 11.2}}, "ground_state": {"method": "r²SCAN", "program": "our DFT code", "energy_above_hull_meV_per_atom": 79, "magnetic_order": "ferromagnetic", "kind_of_order_is_decided_in_this_method": false}, "notes_on_the_results": {"notes": ["The remaining notes are on the crystal's structure and ground state.", "The magnetic order is undecided, since the lowest states are too close to rank with confidence.", "Spin–orbit coupling takes the ground state's density of states at the Fermi level from 0.30 to 0.16 per eV per atom.", "The moments vanish in a run with spin–orbit coupling, so the magnetic order that is given may exist only without it."]}, "run_times": {"this_property": ["Our DFT code, r²SCAN single point with Bader charges (14 atoms, 630 k-points, spin-polarised): 89 s on 16 vCPUs (AMD EPYC)."]}}